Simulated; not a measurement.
{"formula": "Ba3MgIr2O9", "space_group": "P6_3/mmc", "property": "surface energy and work function", "of": {"face": "(1 1 -2 0)", "termination": "3 O, with Ba3MgIr2O3 at 1.38 Å beneath it as cut"}, "method": {"name": "r²SCAN on a slab", "program": "dft", "known_error": "In our r²SCAN tests on four faces of Fe and Ni, work functions were 0.25 to 1.0 eV too low, and Fe's mean surface energy matched measurement; other magnets' are untested."}, "notes": ["The slab was started in the crystal's magnetic order, and no other was tried at the face.", "The surface stress is rough: in our test on one face of a metal, it went from 0.8 to 1.9 N/m with the mesh and the thickness.", "The moments are sizes, for each element's outermost atoms, however deep those lie. Each is within a sphere whose radius is about 0.4 of its atom's shortest bond, so a change in that bond at the face changes the value by that alone.", "The cut parts a slightly buckled plane of atoms, and a face that ends in the whole plane can have very different values.", "The cut breaks 28.3 Ba–O (2.88 to 2.93 Å) and 5.7 Mg–O (2.09 Å) bonds per nm², for the two new faces together.", "The slab is bare and stoichiometric. A learned potential (PET-OMat) chose its cut and starting positions, from which r²SCAN relaxed it. A reconstruction may have been missed, and no other thickness was tried.", "The values leave out spin–orbit coupling.", "The remaining notes are on the crystal's structure and ground state.", "Without a U, r²SCAN can turn an insulating oxide or halide with moments into a metal.", "The magnetic orders were compared without spin–orbit coupling, which is strong on Ir, and can change which is lowest.", "r²SCAN can give a metal moments that are too large, or that the real one lacks, and can choose the wrong order."], "caution": "Some of these results are doubtful; see the notes after them.", "values": {"surface_energy_J_per_m2": 0.93, "work_function_eV": 4.58, "tensile_surface_stress_averaged_over_directions_N_per_m": -0.2, "outer_atoms_move_out_from_slab_middle_A": {"O": -0.08}, "moment_within_spheres_of_topmost_atoms_μB": {"Ir": 0.8}, "their_moment_within_spheres_in_the_crystal_μB": {"Ir": 0.34}}, "structure": {"cell": {"a": 5.759, "c": 14.18}, "sites": [["Ba", "2b", 0, 0, 0.25], ["Ba", "4f", "1/3", "2/3", 0.0849], ["Mg", "2a", 0, 0, 0], ["Ir", "4f", "1/3", "2/3", 0.6602], ["O", "6h", 0.5099, 0.0198, 0.25], ["O", "12k", 0.1728, 0.3456, 0.5832]], "relaxed_in": "r²SCAN", "starting_structure": "a calculated one from the Materials Project", "slab": {"atoms": 120, "thickness_A": 11.5, "surface_cell": {"a": 9.97, "b": 14.18, "gamma": 90.0}}}, "ground_state": {"method": "r²SCAN", "program": "dft", "energy_above_hull_meV_per_atom": 6, "magnetic_order": "antiferromagnetic"}, "notes_on_the_results": {"notes": ["Those differ slightly, which adds to the error of any difference between the runs, and can by itself fail a check.", "The remaining notes are on the crystal's structure and ground state.", "Spin–orbit coupling takes the ground state's density of states at the Fermi level from 0.18 to 0.54 per eV per atom. So large a change may come from a sharp peak, and is then unreliable.", "By the formula's charges, its Ir has four 5d electrons, and in an octahedron spin–orbit coupling usually leaves such an ion with no moment (J = 0). So the real crystal may well have no moments on Ir, and no order of them. In our tests K₂OsBr₆ and Ba₂YIrO₆ kept their moments even with the coupling, though both are really non-magnetic (Warzanowski et al., doi:10.1103/PhysRevB.108.125120, 2023; and Hammerath et al., arXiv:1707.06027, 2017).", "Spin–orbit coupling takes the ground state's largest spin moment from 0.34 to 0.23 μB."]}, "run_times": {"this_property": ["The learned potential PET-OMat, first guess at the structure, which DFT may not use (60 atoms): 12 s on 4 vCPUs (AMD EPYC).", "The learned potential PET-OMat, screening and relaxations of candidate slabs, 5 runs: from 14 s (at most 96 atoms) to 8.1 min (at most 164 atoms, 4 faces) on 16 vCPUs (AMD EPYC), summing to 15 min.", "r²SCAN relaxation in a fixed cell, 2 runs (spin-polarised, cell with vacuum): 2.1 min (60 atoms, 28 k-points, 5 steps) and 4.7 min (120 atoms, 12 k-points, 7 steps) on 16 vCPUs (AMD EPYC).", "r²SCAN single point, 7 runs (spin-polarised): from 2.7 min (60 atoms, 60 k-points, cell with vacuum) to 15 min (120 atoms, 40 k-points, cell with vacuum) on 16 vCPUs (AMD EPYC), summing to 38 min.", "r²SCAN relaxation in a fixed cell, with its SCF unconverged (60 atoms, 28 k-points, spin-polarised, cell with vacuum, 1 step): 25 min on 16 vCPUs (AMD EPYC).", "r²SCAN relaxation in a fixed cell (60 atoms, 28 k-points, spin-polarised, cell with vacuum, 8 steps): 1.8 h on 32 vCPUs (AMD EPYC).", "r²SCAN relaxation in a fixed cell (120 atoms, 21 k-points, spin-polarised, cell with vacuum, 14 steps): 6.6 h on 16 vCPUs (AMD EPYC).", "Together these used 185 vCPU-hours.", "These runs were for 4 cuts of its faces together."]}}